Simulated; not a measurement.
{"formula": "SrNiPN", "space_group": "P4/nmm", "property": "relaxed structure and formation energy", "method": {"name": "r²SCAN", "program": "dft", "known_error": "On compounds other than oxides and halides in our tests, it missed measured formation enthalpies by 0.06 eV per atom and volumes by 1.6% on average. Its competing phases and elements may have used any of our builds. Put on one zero, their energies agreed within 0.13 meV per atom in nine of ten, but about one magnetic run in fifty ended in another state."}, "notes": ["A learned potential took the relaxation's first steps, and DFT finished it. No distortion of lower symmetry was looked for, except any that an order of spins or orbitals brings, so the crystal may be unstable against one.", "The hull is built from a list of measured and predicted phases of these elements, in the same method. Most of those were relaxed by a learned potential and then loosely by DFT, which in a few left the potential's cell as it was.", "In our tests the cohesive energies of 22 transition metals missed by 0.4 eV per atom on average, and a compound carries its elements' errors in proportion.", "The states at the Fermi level are averaged over about 0.1 eV.", "Our list of phases has no other structure of this formula, so none was compared."], "structure": {"origin_choice": 2, "cell": {"a": 3.79, "c": 8.279}, "sites": [["Sr", "2c", 0.25, 0.25, 0.3411], ["Ni", "2a", 0.75, 0.25, 0], ["P", "2c", 0.25, 0.25, 0.8518], ["N", "2c", 0.25, 0.25, 0.6531]], "relaxed_in": "r²SCAN", "before_relaxation": {"source": "a guess, made by putting other elements into another crystal's structure, and relaxing or resizing it with learned potentials", "space_group": "P4/nmm", "origin_choice": 2, "cell": {"a": 3.785, "c": 8.304}, "sites": [["Sr", "2c", 0.25, 0.25, 0.3413], ["Ni", "2a", 0.75, 0.25, 0], ["P", "2c", 0.25, 0.25, 0.8512], ["N", "2c", 0.25, 0.25, 0.6537]]}}, "values": {"formation_energy_eV_per_atom": -1.03, "energy_above_hull_meV_per_atom": 0, "cohesive_energy_eV_per_atom": 4.69, "band_gap_eV": 0.0, "states_at_fermi_level_per_eV_per_atom": 0.39, "unenhanced_sommerfeld_coefficient_mJ_per_K2_per_mol_of_atoms": 0.92, "density_g_per_cm3": 5.34, "volume_Å3_per_atom": 14.86, "magnetic_order": "none", "dimensions_of_bonding": 3, "is_polar": false, "nearest_neighbours_Å": {"P–N": 1.64, "Ni–P": 2.26, "Sr–N": 2.58}, "neighbours": {"Sr": "5 N (1 at 2.58 and 4 at 2.68 Å) and 4 P at 3.12 Å", "Ni": "4 P at 2.26 Å and 4 Ni at 2.68 Å [NiP₄ tetrahedron, angles 107 to 114°]", "P": "1 N at 1.64 Å, 4 Ni at 2.26 Å and 4 Sr at 3.12 Å", "N": "1 P at 1.64 Å and 5 Sr (1 at 2.58 and 4 at 2.68 Å)"}, "shortest_distances_of_other_pairs_Å": {"Sr–Ni": 3.4, "Sr–Sr": 3.76}, "lowest_mixture_of_other_formulas": [{"formula": "Sr2PN3", "space_group": "Cmce", "share_of_atoms": 0.5, "formation_energy_eV_per_atom": -1.204, "structure_is_by_analogy": true}, {"formula": "SrNi5P3", "space_group": "Cmcm", "share_of_atoms": 0.375, "formation_energy_eV_per_atom": -0.764, "structure_is_from": "the Materials Project"}, {"formula": "SrNiP", "space_group": "Cmce", "share_of_atoms": 0.125, "formation_energy_eV_per_atom": -1.005, "structure_is_by_analogy": true}], "energy_above_that_mixture_meV_per_atom": -16}, "notes_on_the_results": {"notes": ["Through its 5 N, Sr shares edges with 8 Sr, and corners with 4 Sr (Sr–N–Sr 178°). That count leaves out Ni and P.", "The formation energy is relative to fcc Sr (ferromagnetic in r²SCAN, unlike the real metal; the moments lower that metal by about 8 meV per Sr atom), ferromagnetic fcc Ni, black P (measured enthalpies usually start from red P or else from white P, which lies higher) and N₂ molecules.", "The relaxed crystal is itself among the listed phases, one built by analogy with a form of CaNiPN.", "Weak moments appear on a coarse mesh of k-points, but not on the finest."]}, "run_times": {"relaxation_and_ground_state": ["The learned potential PET-OMat, first guess at the structure, which DFT may not use (8 atoms): 7 s on 4 vCPUs (Intel Xeon).", "r²SCAN single point, 13 runs: from 7 s (8 atoms, 294 k-points, light settings) to 45 s (8 atoms, 726 k-points, spin-polarised) on 4 vCPUs (AMD EPYC), summing to 3.8 min.", "r²SCAN single point, 2 runs (16 atoms, spin-polarised, light settings): 9 s (147 k-points) and 11 s (150 k-points) on 16 vCPUs (AMD EPYC).", "r²SCAN relaxation, 3 runs (8 atoms): from 10 s (726 k-points, 4 steps) to 14 s (294 k-points, spin-polarised, 5 steps) on 16 vCPUs (AMD EPYC), summing to 36 s.", "r²SCAN single point with band energies (8 atoms, 384 k-points, bands at 186 k-points): 17 s on 4 vCPUs (AMD EPYC).", "Together these used 32 vCPU-minutes."]}}